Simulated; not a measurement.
{"formula": "SrYAu2Ga4", "space_group": "Amm2", "property": "Bader charges", "method": {"name": "r²SCAN, with Bader's analysis of the density", "program": "our DFT code", "known_error": "In our tests on over 100 crystals, our DFT code's and VASP's mean charges of an element differed by 0.01 e in the median, and by about 0.3 e at most, in perchlorates, where our DFT code's match a calculation with all the electrons."}, "notes": ["Sites are numbered by element in the order of the structure's list, and are given only where an element's atoms differ by 0.05 e or more.", "A Bader charge is not an oxidation state: in a salt it's usually smaller, and in an alloy it also counts how the atoms share the space.", "Our own script averages the atoms' charges, and gives any maximum of the density on a bond between two like atoms of a non-metal or metalloid to those atoms.", "Electrons between the atoms, as in an electride, count as an atom's unless the density has a maximum there.", "The values leave out spin–orbit coupling."], "structure": {"cell": {"a": 6.706, "b": 4.576, "c": 10.45}, "sites": [["Sr", "2a", 0, 0, 0], ["Y", "2b", 0.5, 0, 0.1888], ["Au", "2a", 0, 0, 0.2926], ["Au", "2b", 0.5, 0, 0.8922], ["Ga", "4c", 0.199, 0, 0.7124], ["Ga", "4c", 0.3084, 0, 0.4679]], "relaxed_in": "r²SCAN", "starting_structure": "a calculated one from the Open Quantum Materials Database"}, "values": {"mean_charges_e": {"Sr": 1.33, "Y": 1.69, "Au": -1.28, "Ga": -0.11}, "charges_of_unlike_sites_e": {"Au1": -1.2, "Au2": -1.36, "Ga1": -0.16, "Ga2": -0.07}, "mean_basin_volumes_Å3": {"Sr": 17.1, "Y": 16.3, "Au": 25.9, "Ga": 18.8}}, "ground_state": {"method": "r²SCAN", "program": "our DFT code", "energy_above_hull_meV_per_atom": 74, "magnetic_order": "none"}, "run_times": {"this_property": ["Our DFT code, r²SCAN single point with Bader charges (8 atoms, 576 k-points): 41 s on 4 vCPUs (AMD EPYC)."]}}